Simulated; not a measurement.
{"formula": "Zr3O", "space_group": "R-3c", "property": "core-level binding energy in X-ray photoemission", "of": {"line": "Zr 3d5/2"}, "method": {"name": "HSE06 without the valence electrons' spin–orbit coupling, with a core electron lifted to the Fermi level on one atom in a supercell of 32 atoms, and the valence electrons relaxed (ΔSCF)", "program": "dft", "known_error": "In our tests without moments, this calculation in HSE06 put 15 measured lines of elements past Ti too low by 0.4 to 2.8 eV, so only differences between one element's crystals should be set against measurements."}, "notes": ["The energies are the calculation's own, with no measured line to set their scale. In the supercell, the DFT code's search for a lower state of the electrons was off. Satellites, vibrations and surfaces are left out."], "values": {"binding_energy_from_the_fermi_level_eV": 178.24, "counted_from": "the Fermi level"}, "structure": {"cell": {"a": 5.656, "c": 15.583}, "sites": [["Zr", "18e", 0.3418, 0, 0.25], ["O", "6b", 0, 0, 0]], "relaxed_in": "r²SCAN", "starting_structure": "a measured one from the Crystallography Open Database"}, "ground_state": {"method": "r²SCAN", "program": "dft", "energy_above_hull_meV_per_atom": 0, "magnetic_order": "none"}, "notes_on_the_results": {"notes": ["The same calculation in plain r²SCAN gives 179.52 eV. Part of that difference is the core's own, and alike in all of the element's crystals."]}, "run_times": {"this_property": ["HSE06 single point (8 atoms, 200 k-points): 54 s on 16 vCPUs (AMD EPYC).", "HSE06 ΔSCF core-level binding energy from a ground state and a spin-polarised core-hole run (32 atoms, 50 k-points): 32 min on 32 vCPUs (AMD EPYC).", "r²SCAN single point (8 atoms, 200 k-points): 6 s on 4 vCPUs (AMD EPYC).", "r²SCAN ΔSCF core-level binding energy from a ground state and a spin-polarised core-hole run (32 atoms, 50 k-points): 1.7 min on 16 vCPUs (AMD EPYC).", "Together these used 18 vCPU-hours."]}}